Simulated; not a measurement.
{"formula": "Sc2Si3", "space_group": "Fdd2", "property": "Bader charges", "method": {"name": "r²SCAN, with Bader's analysis of the density", "program": "our DFT code", "known_error": "In our tests on over 100 crystals, our DFT code's and VASP's mean charges of an element differed by 0.01 e in the median, and by about 0.3 e at most, in perchlorates, where our DFT code's match a calculation with all the electrons."}, "notes": ["Sites are numbered by element in the order of the structure's list, and are given only where an element's atoms differ by 0.05 e or more.", "A Bader charge is not an oxidation state: in a salt it's usually smaller, and in an alloy it also counts how the atoms share the space.", "Our own script averages the atoms' charges, and gives any maximum of the density on a bond between two like atoms of a non-metal or metalloid to those atoms.", "Electrons between the atoms, as in an electride, count as an atom's unless the density has a maximum there."], "structure": {"cell": {"a": 9.038, "b": 13.715, "c": 5.326}, "sites": [["Sc", "16b", 0.0728, 0.1988, 0], ["Si", "8a", 0, 0, 0.1548], ["Si", "16b", 0.0723, 0.1203, 0.5019]], "relaxed_in": "r²SCAN", "starting_structure": "a calculated one from the Alexandria database"}, "values": {"mean_charges_e": {"Sc": 1.44, "Si": -0.96}, "charges_of_unlike_sites_e": {"Si1": -0.73, "Si2": -1.07}, "mean_basin_volumes_Å3": {"Sc": 11.2, "Si": 20.1}}, "ground_state": {"method": "r²SCAN", "program": "our DFT code", "energy_above_hull_meV_per_atom": 87, "magnetic_order": "none"}, "run_times": {"this_property": ["Our DFT code, r²SCAN single point with Bader charges (10 atoms, 600 k-points): 35 s on 4 vCPUs (AMD EPYC)."]}}